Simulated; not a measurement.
{"formula": "EuSnP", "space_group": "P4/nmm", "property": "vacancy", "of": {"defect": "Sn vacancy", "charge": 0}, "method": {"name": "r²SCAN+rVV10 supercell, relaxed in a fixed cell", "program": "our DFT code", "known_error": "In 25 pure metals the vacancy's energy was 0.3 eV from the measured one on average and up to 1.1 eV off; no alloy or metallic compound was checked, and of magnetic compounds only two oxides, whose O vacancies were 0.3 and 0.9 eV too high."}, "notes": ["It is in a ferromagnetic supercell of 48 atoms that repeats every 12.0 Å.", "Without a U, a semilocal functional misjudges the 4f shell of Eu. So a vacancy that changes the number of 4f electrons may be 1 eV or more off, and in an oxide one that adds to them is probably too cheap.", "In the compound the chemical potential of Sn is at most its element's, and wherever it is lower, the vacancy costs less by as much.", "The values leave out spin–orbit coupling.", "The remaining notes are on the crystal's structure and ground state.", "r²SCAN puts Eu's filled 4f levels too high, which narrows the gap of a compound of divalent Eu or closes it, and its volume can be 5% too small. It also binds trivalent Eu too weakly, by about 0.6 eV for each Eu atom beyond its usual error, in our test against measurement."], "caution": "The crystal's structure or ground state is in some doubt; see the notes after the results.", "structure": {"origin_choice": 2, "cell": {"a": 4.246, "c": 8.662}, "sites": [["Eu", "2c", 0.25, 0.25, 0.1695], ["Sn", "2c", 0.25, 0.25, 0.5481], ["P", "2c", 0.25, 0.25, 0.8352]], "relaxed_in": "r²SCAN+rVV10", "starting_structure": "a measured one from the Crystallography Open Database"}, "values": {"formation_energy_with_its_atom_put_in_its_element_eV": 1.47, "the_same_with_no_atom_moved_eV": 1.58, "element_as": "grey Sn (space group Fd-3m)", "change_of_net_moment_muB": -0.3}, "ground_state": {"method": "r²SCAN+rVV10", "program": "our DFT code", "energy_above_hull_meV_per_atom": 0, "magnetic_order": "ferromagnetic"}, "repeats": [{"of": "a vacancy", "report": ["Vacancy of Sn, by VASP in r²SCAN+rVV10, with the atoms where our DFT code left them: 1.44 eV, against grey Sn (space group Fd-3m). It changes the crystal's net moment by −0.12 μB. The repeat's moment is on the relaxation's k-points, where our DFT code's is −0.13 μB.", "It ran on the relaxation's k-points, where it gave 1.36 eV, and takes the first calculation's correction for finer ones. Its own bands weren't checked for crowding by electrons or holes.", "The repeat keeps the first calculation's atoms and supercell, so it doesn't show whether a lower form was missed, or test the supercell's size."]}], "notes_on_the_results": {"notes": ["Relaxing moves the nearest atom, P, by 0.02 Å inwards.", "A learned potential (PET-OMat) gave DFT its first guess. It also pushed the atoms around this vacancy to look for other minima, and the lowest that it reached in that way led DFT to a higher form. Also relaxed: the same site from a pushed guess, 0.01 eV higher (its largest move is Sn's 0.75 Å and its shortest new contact is Sn–Sn at 3.20 Å).", "The remaining notes are on the crystal's structure and ground state.", "Spin–orbit coupling takes the ground state's density of states at the Fermi level from 0.58 to 0.77 per eV per atom. So large a change may come from a sharp peak, and is then unreliable.", "r²SCAN+rVV10 can choose the wrong magnetic order in a metal."]}, "run_times": {"this_property": ["The learned potential PET-OMat, relaxations of a supercell with a vacancy (47 atoms, 1 defect position): 37 s on 16 vCPUs (AMD EPYC).", "Our DFT code, r²SCAN+rVV10 relaxation in a fixed cell, 3 runs (16 k-points, spin-polarised): from 70 s (48 atoms, 5 steps) to 3.9 min (47 atoms, 6 steps) on 16 vCPUs (AMD EPYC), summing to 7.1 min.", "Our DFT code, r²SCAN+rVV10 single point, 4 runs (spin-polarised): from 13 s (6 atoms, 1,000 k-points) to 11 min (47 atoms, 5×5×5 k-mesh) on 16 vCPUs (AMD EPYC), summing to 15 min.", "Our DFT code, r²SCAN+rVV10 single point (6 atoms, 128 k-points, spin-polarised): 10 s on 4 vCPUs (AMD EPYC).", "Together these used 6.2 vCPU-hours.", "Its runs, timed or not, include those on the perfect crystal, but not any shared ones behind its element's energy."]}}